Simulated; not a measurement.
{"formula": "TiCuB", "space_group": "Cmcm", "property": "relaxed structure and formation energy", "method": {"name": "r²SCAN", "program": "dft", "known_error": "On alloys and other crystals with few anions or none in our tests, it missed measured formation enthalpies by 0.05 eV per atom and volumes by 1.5% on average. Its competing phases and elements may have used one too. Put on one zero, their energies agreed within 0.13 meV per atom in nine of ten, but about one magnetic run in fifty ended in another state."}, "notes": ["A learned potential took the relaxation's first steps, and DFT finished it. No distortion of lower symmetry was looked for, except any that an order of spins or orbitals brings, so the crystal may be unstable against one.", "The hull is built from a list of measured and predicted phases of these elements, in the same method. Most of those were relaxed by a learned potential and then loosely by DFT, which in a few left the potential's cell as it was.", "In our tests the cohesive energies of 22 transition metals missed by 0.4 eV per atom on average, and a compound carries its elements' errors in proportion.", "The states at the Fermi level are averaged over about 0.1 eV.", "The formation energy is relative to ω-Ti (lower in r²SCAN than its usual form), fcc Cu and α-rhombohedral B.", "Our list of phases has no other structure of this formula, so none was compared."], "values": {"formation_energy_eV_per_atom": -0.635, "energy_above_hull_meV_per_atom": 0, "cohesive_energy_eV_per_atom": 5.56, "band_gap_eV": 0.0, "states_at_fermi_level_per_eV_per_atom": 0.33, "unenhanced_sommerfeld_coefficient_mJ_per_K2_per_mol_of_atoms": 0.79, "density_g_per_cm3": 6.27, "volume_Å3_per_atom": 10.79, "magnetic_order": "none", "dimensions_of_bonding": 3, "is_polar": false, "nearest_neighbours_Å": {"B–B": 1.75, "Cu–B": 2.26, "Ti–B": 2.33}, "neighbours": {"Ti": "6 B (2 at 2.33 and 4 at 2.34 Å), 5 Cu (4 at 2.67 and 1 at 2.69 Å) and 6 Ti (2 at 2.87, 2 at 3.01 and 2 at 3.25 Å)", "Cu": "1 B at 2.26 Å, 4 Cu at 2.52 Å and 5 Ti (4 at 2.67 and 1 at 2.69 Å)", "B": "2 B at 1.75 Å (118° apart), 1 Cu at 2.26 Å and 6 Ti (2 at 2.33 and 4 at 2.34 Å)"}, "lowest_mixture_of_other_formulas": [{"formula": "TiB2", "space_group": "P6/mmm", "share_of_atoms": 0.5, "formation_energy_eV_per_atom": -1.115, "structure_is_from": "the Materials Project"}, {"formula": "TiCu2", "space_group": "Cmcm", "share_of_atoms": 0.5, "formation_energy_eV_per_atom": -0.129, "structure_is_from": "the Materials Project"}], "energy_above_that_mixture_meV_per_atom": -13}, "structure": {"cell": {"a": 3.252, "b": 13.243, "c": 3.007}, "sites": [["Ti", "4c", 0, 0.0922, 0.25], ["Cu", "4c", 0, 0.2952, 0.25], ["B", "4c", 0, 0.466, 0.25]], "relaxed_in": "r²SCAN", "before_relaxation": {"source": "a calculated one from the Alexandria database", "space_group": "Cmcm", "cell": {"a": 3.263, "b": 13.362, "c": 3.027}, "sites": [["Ti", "4c", 0, 0.0915, 0.25], ["Cu", "4c", 0, 0.2958, 0.25], ["B", "4c", 0, 0.4665, 0.25]]}}, "notes_on_the_results": {"notes": ["The relaxed crystal is itself among the listed phases, one from Alexandria.", "No lower state came from starting with parallel spins."]}, "run_times": {"relaxation_and_ground_state": ["The learned potential PET-MAD, first guess at the structure, which DFT may not use (6 atoms): 11 s on 4 vCPUs (Intel Xeon).", "r²SCAN single point, 5 runs (6 atoms): from 6 s (512 k-points, light settings) to 14 s (1,404 k-points) on 4 vCPUs (AMD EPYC), summing to 50 s.", "r²SCAN relaxation (6 atoms, 576 k-points, 6 steps): 14 s on 4 vCPUs (AMD EPYC).", "r²SCAN relaxation (6 atoms, 1,404 k-points, 4 steps): 8 s on 16 vCPUs (AMD EPYC).", "r²SCAN single point with band energies (6 atoms, 672 k-points, bands at 529 k-points): 8 s on 16 vCPUs (AMD EPYC).", "Together these used 9.3 vCPU-minutes."]}}